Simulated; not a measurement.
{"series": "Binding of L, with a charge of −2, to give Fe(III) with 3 × L, at a net charge of −3", "what_changes": "the ligand L", "about": "These values are gathered from the members' own records, and the series may have further members that aren't given here. A pair of members is compared in the methods that have both. The methods disagree on it if two put it in opposite orders, each by more than any stated margin, and it's otherwise too close to tell if one is within that margin. Signs are counted likewise. A percentage is null where the mean size is within the margin. Agreement between methods doesn't show that they're right.", "quantities": [{"quantity": "log₁₀ K of binding, with 12 outer waters", "methods_and_checks": ["Single points in def2-TZVPD and SMD water, with any CCSD(T) in a local approximation (DLPNO) and near its basis limit, on B3LYP-D4's structures and vibrations of the lowest forms that a learned potential proposed, at 25 °C. Any CCSD(T) has ωB97M-V's outer waters. All methods share their arrangements, which scatter by about 6 kJ/mol a solute, so small differences between members may be chance. Against 553 binding constants that were measured, or follow from measured constants, ωB97M-V's values with 12 outer waters were 2.5 powers of ten off on average (50% of their mean size), with a mean error of +1.8. The other methods' average misses were: PBE0-D3(BJ) 3.3, r²SCAN-D4 2.9, CCSD(T) 2.5 (on 131). Between like-charged cases that differ only in the ion or the ligand, the 2741 changes were off by 67% of their measured mean size, and 92% of the 1754 of a power of ten or more had the right sign. Within one oxidation state, the 2708 changes were off by 67% of their measured mean size, and 92% of the 1736 of a power of ten or more had the right sign. The check of ωB97M-V, whose marks were 2 powers of ten, 50% and 85%, was missed."], "members": [{"member": "catecholate, as C₆H₄O₂²⁻", "note": "[Fe(C₆H₄O₂)₂(H₂O)₂]⁻ + C₆H₄O₂²⁻ ⇌ [Fe(C₆H₄O₂)₃]³⁻ + 2 H₂O.", "ωB97M-V": 11.3, "PBE0-D3(BJ)": 10.8, "r²SCAN-D4": 9.9}, {"member": "malonate, as C₃H₂O₄²⁻", "note": "[Fe(C₃H₂O₄)₂(H₂O)₂]⁻ + C₃H₂O₄²⁻ ⇌ [Fe(C₃H₂O₄)₃]³⁻ + 2 H₂O.", "ωB97M-V": 0.6, "PBE0-D3(BJ)": 1.0, "r²SCAN-D4": 0.1}, {"member": "oxalate, as C₂O₄²⁻", "note": "[Fe(C₂O₄)₂(H₂O)₂]⁻ + C₂O₄²⁻ ⇌ [Fe(C₂O₄)₃]³⁻ + 2 H₂O.", "ωB97M-V": 4.7, "PBE0-D3(BJ)": 4.1, "r²SCAN-D4": 2.9}], "agreement": {"margin": 0.5, "all methods": {"on_each_member's_sign": {"agree": 2, "disagree": 0, "too_close_to_tell": 1}, "on_each_pair's_order": {"agree": 3, "disagree": 0}}, "PBE0-D3(BJ) against ωB97M-V": {"on_each_member's_sign": {"agree": 3, "disagree": 0}, "on_each_pair's_order": {"agree": 3, "disagree": 0}, "mean_difference": -0.233, "mean_absolute_difference_as_percent_of_the_mean_size": 9.0, "mean_absolute_difference_in_changes_between_members_as_percent_of_their_mean_size": 9.3}, "r²SCAN-D4 against ωB97M-V": {"on_each_member's_sign": {"agree": 2, "disagree": 0, "too_close_to_tell": 1}, "on_each_pair's_order": {"agree": 3, "disagree": 0}, "mean_difference": -1.23, "mean_absolute_difference_as_percent_of_the_mean_size": 22.3, "mean_absolute_difference_in_changes_between_members_as_percent_of_their_mean_size": 12.1}}}, {"quantity": "log₁₀ K of binding, with no outer waters", "methods_and_checks": ["Single points in def2-TZVPD and SMD water, with any CCSD(T) in a local approximation (DLPNO) and near its basis limit, on B3LYP-D4's structures and vibrations of the lowest forms that a learned potential proposed, at 25 °C. Each species' form was chosen by ωB97M-V, allowing for outer waters, and so needn't be its lowest without them, or in another method. Against 553 binding constants that were measured, or follow from measured constants, ωB97M-V's values with no outer waters were 9.3 powers of ten off on average (185% of their mean size), with a mean error of +9.3. The other methods' average misses were: PBE0-D3(BJ) 10.0, r²SCAN-D4 10.1, LC-ωPBE-D3(BJ) 10.4, CCSD(T) 9.1 (on 188). Between like-charged cases that differ only in the ion or the ligand, the 2741 changes were off by 121% of their measured mean size, and 93% of the 1754 of a power of ten or more had the right sign. Within one oxidation state, the 2708 changes were off by 120% of their measured mean size, and 93% of the 1736 of a power of ten or more had the right sign. The check of ωB97M-V, whose marks were 2 powers of ten, 50% and 85%, was missed."], "members": [{"member": "catecholate, as C₆H₄O₂²⁻", "note": "[Fe(C₆H₄O₂)₂(H₂O)₂]⁻ + C₆H₄O₂²⁻ ⇌ [Fe(C₆H₄O₂)₃]³⁻ + 2 H₂O.", "ωB97M-V": 20.2, "PBE0-D3(BJ)": 19.1, "r²SCAN-D4": 18.9, "LC-ωPBE-D3(BJ)": 20.1}, {"member": "malonate, as C₃H₂O₄²⁻", "note": "[Fe(C₃H₂O₄)₂(H₂O)₂]⁻ + C₃H₂O₄²⁻ ⇌ [Fe(C₃H₂O₄)₃]³⁻ + 2 H₂O.", "ωB97M-V": 12.9, "PBE0-D3(BJ)": 12.6, "r²SCAN-D4": 12.9, "LC-ωPBE-D3(BJ)": 12.9}, {"member": "oxalate, as C₂O₄²⁻", "note": "[Fe(C₂O₄)₂(H₂O)₂]⁻ + C₂O₄²⁻ ⇌ [Fe(C₂O₄)₃]³⁻ + 2 H₂O.", "ωB97M-V": 14.9, "PBE0-D3(BJ)": 14.5, "r²SCAN-D4": 14.7, "LC-ωPBE-D3(BJ)": 15.0}], "agreement": {"margin": 0.5, "all methods": {"on_each_member's_sign": {"agree": 3, "disagree": 0}, "on_each_pair's_order": {"agree": 3, "disagree": 0}}, "PBE0-D3(BJ) against ωB97M-V": {"on_each_member's_sign": {"agree": 3, "disagree": 0}, "on_each_pair's_order": {"agree": 3, "disagree": 0}, "mean_difference": -0.6, "mean_absolute_difference_as_percent_of_the_mean_size": 3.7, "mean_absolute_difference_in_changes_between_members_as_percent_of_their_mean_size": 11.0}, "r²SCAN-D4 against ωB97M-V": {"on_each_member's_sign": {"agree": 3, "disagree": 0}, "on_each_pair's_order": {"agree": 3, "disagree": 0}, "mean_difference": -0.5, "mean_absolute_difference_as_percent_of_the_mean_size": 3.1, "mean_absolute_difference_in_changes_between_members_as_percent_of_their_mean_size": 17.8}, "LC-ωPBE-D3(BJ) against ωB97M-V": {"on_each_member's_sign": {"agree": 3, "disagree": 0}, "on_each_pair's_order": {"agree": 3, "disagree": 0}, "mean_difference": 0.0, "mean_absolute_difference_as_percent_of_the_mean_size": 0.4, "mean_absolute_difference_in_changes_between_members_as_percent_of_their_mean_size": 2.7}}}, {"quantity": "the product's shortest bond from the centre to that ligand, in Å", "methods_and_checks": ["B3LYP-D4 in C-PCM water, with no outer waters. Each species' form was chosen by ωB97M-V, allowing for outer waters, and so needn't be its lowest without them, or in another method."], "members": [{"member": "catecholate, as C₆H₄O₂²⁻", "note": "In [Fe(C₆H₄O₂)₃]³⁻.", "B3LYP-D4": 2.049}, {"member": "malonate, as C₃H₂O₄²⁻", "note": "In [Fe(C₃H₂O₄)₃]³⁻.", "B3LYP-D4": 2.019}, {"member": "oxalate, as C₂O₄²⁻", "note": "In [Fe(C₂O₄)₃]³⁻.", "B3LYP-D4": 2.034}]}]}